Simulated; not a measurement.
{"formula": "Zr2Ti2N3", "space_group": "C2/m", "property": "surface energy and work function", "of": {"face": "(1 0 0)", "terminations": ["N, with Zr at 1.19 Å beneath it as cut", "Zr, with Ti at 0.29 Å beneath it as cut"]}, "method": {"name": "r²SCAN on a slab", "program": "dft", "known_error": "In our r²SCAN tests, work functions were 0.2 eV too low on average and up to 0.7 (37 faces of 16 crystals), and five elements' mean surface energies within 21% of measurement; compounds' are untested."}, "notes": ["The surface stress is rough: in our test on one face of a metal, it went from 0.8 to 1.9 N/m with the mesh and the thickness.", "The cut breaks 23.9 Zr–Ti (3.11 Å), 11.9 Zr–N (2.30 Å), 6.0 Ti–N (2.06 Å) and 6.0 Zr–Zr (3.34 Å) bonds per nm², for the two new faces together.", "The slab's two sides differ, so its energy and stress are their means, and any pair of numbers is in the order of the terminations.", "The slab is bare and stoichiometric. A learned potential (PET-OMat) chose its cut and starting positions, from which r²SCAN relaxed it, with its middle held. A reconstruction may have been missed, and no other thickness was tried."], "structure": {"cell": {"a": 10.708, "b": 3.157, "c": 5.309, "beta": 106.19}, "sites": [["Zr", "4i", 0.3843, 0, 0.1552], ["Ti", "4i", 0.1437, 0, 0.3518], ["N", "2a", 0, 0, 0], ["N", "4i", 0.2485, 0, 0.7461]], "relaxed_in": "r²SCAN", "starting_structure": "a calculated one from the Alexandria database", "slab": {"atoms": 21, "thickness_A": 15.4, "surface_cell": {"a": 3.16, "b": 5.31, "gamma": 90.0}}}, "values": {"mean_surface_energy_J_per_m2": 2.76, "work_function_eV": [4.98, 4.54], "mean_tensile_surface_stress_averaged_over_directions_N_per_m": -0.1, "outer_atoms_move_out_from_slab_middle_A": [{"N": -0.25}, {"Zr": -0.06}]}, "ground_state": {"method": "r²SCAN", "program": "dft", "energy_above_hull_meV_per_atom": 0, "magnetic_order": "none"}, "notes_on_the_results": {"notes": ["Another cut of this face gives 2.77 J/m²."]}, "run_times": {"this_property": ["The learned potential PET-OMat, first guess at the structure, which DFT may not use (7 atoms): 8 s on 4 vCPUs (Intel Xeon).", "The learned potential PET-OMat, screening and relaxations of candidate slabs, 3 runs (at most 112 atoms): from 23 s (1 face) to 3.5 min (16 faces) on 16 vCPUs, summing to 4.5 min.", "r²SCAN relaxation in a fixed cell, 4 runs (cell with vacuum, 6 steps): from 35 s (21 atoms, 84 k-points) to 2.0 min (42 atoms, 48 k-points) on 16 vCPUs, summing to 3.8 min.", "r²SCAN single point (35 atoms, 81 k-points, cell with vacuum): 4 s on one H100 GPU.", "r²SCAN single point, 2 runs (7 atoms): 42 s (2,340 k-points) and 83 s (2,349 k-points) on 4 vCPUs.", "r²SCAN single point, 5 runs: from 41 s (21 atoms, 198 k-points, cell with vacuum) to 99 s (42 atoms, 108 k-points, cell with vacuum) on 16 vCPUs (Intel Xeon), summing to 5.1 min.", "Together these used 3.7 vCPU-hours and 4 s of an H100.", "These runs were for 4 cuts of its faces together."]}}